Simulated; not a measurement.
{"property": "binding energies and charge levels of a defect pair", "host": "zinc-blende InP", "formula": "InP", "space_group": "F-43m", "defect": "N on a site of P next to S on a site of P", "symbol": "N_P–S_P", "method": "The defects' values and the gaps are calculated by DFT, and not measured. The main ones are the hybrid HSE06's, with r²SCAN's beside them where those were obtained. The program is the DFT code, a plane-wave PAW code, at 420 eV, with one mean-value k-point in each supercell. In every functional the cell is held at r²SCAN's lattice, and the host's sites and the distances between them are r²SCAN's. At each charge r²SCAN relaxed many starts in the small cell (sites, bonds made or broken, spins and random moves), and the best of those in the main cell. HSE06 then relaxed the best few at the charges that might be stable, with further starts where a carrier might settle on one atom. In the main cell the lowest states' energies add r²SCAN's change from that k-point to a 2×2×2 mesh. Charged cells have Kumagai and Oba's correction (Phys. Rev. B 89, 195205), by our own code, with the static permittivity. Band edges are the perfect crystal's in the same functional, a hybrid's from a coarse mesh plus r²SCAN's change to a fine one, and they aren't shifted to the measured gap. As a check of the size, r²SCAN's lowest structures were relaxed again in the large cell. There is no spin–orbit coupling, dispersion term or vibrational energy. Each run's spin is collinear and fixed. Open shells with no net spin were tried only on dangling bonds in a covalent crystal, or where some moments had turned over by themselves. Holes on separate anions were mostly tried only with parallel spins, so their net spin is undecided.", "known_error": "Against 60 measured levels of pairs, most of them in Si and none a deep one in an oxide, this method's HSE06 missed by 0.09 eV on average and by at most 0.42, so close levels or spins may be in the wrong order, and 14 of the 60 came out metastable or at or beyond a band's edge. Against 18 measured binding energies HSE06 missed by 0.21 eV on average and by at most 0.74, nearly always binding too strongly. Other functionals' values weren't checked against measurements. Levels in wide-gap oxides and nitrides are probably less sure, since they move with the share of exact exchange. The large cell moved about 95% of r²SCAN's levels and bindings by 0.09 eV or less, though it tends to move a layered host's further. Searching 61 defects again, with three times the random moves, found a lower state in HSE06 for 5 of them, by 0.2 to 0.5 eV, and at 7 of 183 stable charges.", "definitions": "The two parts are nearest neighbours of their kinds of site, and an interstitial lies beside its partner or on an atom beside it. A binding energy is the separate parts' energy less the pair's, so it's positive where they attract. At a fixed charge the parts share it in the cheapest way that their counted states allow, which may leave a hole (h⁺) or an electron (e⁻) to the crystal. At a given Fermi level each has its own stable charge, and electrons come and go at that level. A neutral defect is the lowest of its neutral state and its charged ones with their carriers given to the crystal, at the band's edge or self-trapped. Each charge has the lowest sites, shape and spin that were found for it, so a level may join states on unlike sites. Levels are thermodynamic. Stable charges, structures and unlabelled values are HSE06's. A level at or just beyond an edge is of a localised state, and may lie inside the real gap, above all where HSE06's is too narrow. Another functional's values are for the same charges, from its own valence band, and may lie outside its own gap. They're left out where no such state was obtained in it, or its lowest isn't counted. A state isn't counted if a carrier has over 30% of its weight spread on the far half of the atoms, so shallow, hydrogen-like levels are missing, and such a donor or acceptor shows as charged across the gap. Nor is one in which the host breaks down at an extreme charge, by joining its anions with more holes than the parts bring or by further atoms leaving their sites, though most that have a milder charge's shape do count, as do most pairs with v_O at +2. Such states weren't searched in full. A state's energy is its cell's less the perfect cell's, with its electrons exchanged at the valence band's top and no reservoir for its atoms. Its nearest atoms are in Å from its middle. An atom's moment is the spin in its share of the cell, which can be a neighbour's dangling bond's. A small v is a vacancy.", "notes_with_values_in_HSE06_unless_they_name_another_method": [], "band_gap_eV": {"HSE06": 1.35, "r2SCAN": 1.03}, "binding_energies": {"at_fixed_charge": [{"reaction": "N_P(0) + S_P(+1) → N_P–S_P(+1)", "binding_eV": {"HSE06": 0.02, "r2SCAN": 0.02, "r2SCAN_in_the_large_cell": 0.02}}], "by_fermi_level_in_HSE06": [{"fermi_level": "the valence band's top", "reaction": "N_P(0) + S_P(+1) → N_P–S_P(+1)", "binding_eV": {"HSE06": 0.02}}, {"fermi_level": "mid-gap", "reaction": "N_P(0) + S_P(+1) → N_P–S_P(+1)", "binding_eV": {"HSE06": 0.02}}, {"fermi_level": "the conduction band's bottom", "reaction": "N_P(0) + S_P(+1) → N_P–S_P(+1)", "binding_eV": {"HSE06": 0.02}}], "between_neutral_defects_in_HSE06": {"binding_eV": {"HSE06": 0.02}, "with_their_carriers_in_the_crystal": ["N_P–S_P(+1)", "S_P(+1)"]}, "further_apart_in_r2SCAN": {"charge": 1, "about": "Some pairings beyond nearest neighbours, on the nearest pair's kinds of site, each relaxed once at its spin, with no search. A negative energy means that it's bound more strongly.", "pairings": [{"sites_apart_Å": 5.91, "energy_above_the_nearest_pair_eV": {"r2SCAN": -0.01}}]}}, "stable_charges_in_HSE06": [1], "charge_transition_levels": [], "parts_alone": {"N_P": {"stable_charges_in_HSE06": [0], "charge_transition_levels": []}, "S_P": {"stable_charges_in_HSE06": [1], "charge_transition_levels": []}}, "states": [{"method": "HSE06, with r²SCAN's change to the finer mesh in its energy", "charge": 1, "stable_for_fermi_levels_eV": [0.0, 1.35], "net_spin_μB": 0, "structure": "One N lies on a 4-fold site of P, with 4 In at 2.21 to 2.27 Å. One S lies on a 4-fold site of P, with 4 In at 2.64 to 2.71 Å. Those two atoms are 4.09 Å apart.", "energy_eV": {"HSE06": 226.181}, "of_which_Kumagai_Oba_correction_eV": 0.062, "nearest_atoms": ["N 0.00 -1.45 1.45", "S 0.00 1.45 -1.45", "In 1.36 -0.21 0.21", "In -1.30 -0.15 2.76", "In -1.30 -2.76 0.15", "In 1.30 -2.77 2.76", "In -1.53 3.02 0.01", "In -1.53 -0.01 -3.02", "In 1.51 3.01 -3.01"]}, {"method": "HSE06, with r²SCAN's change to the finer mesh in its energy", "charge": 0, "stable_for_fermi_levels_eV": null, "net_spin_μB": 1, "structure": "One S lies on a 4-fold site of P, with 4 In at 2.63 to 2.75 Å. One N lies on a 4-fold site of P, with 4 In at 2.21 to 2.25 Å. Those two atoms are 4.17 Å apart. Its largest moments, in μB, are 0.10 on In.", "energy_eV": {"HSE06": 227.735}, "of_which_Kumagai_Oba_correction_eV": 0}, {"method": "HSE06, with r²SCAN's change to the finer mesh in its energy", "charge": -1, "stable_for_fermi_levels_eV": null, "net_spin_μB": 0, "structure": "One S lies on a 4-fold site of P, with 4 In at 2.62 to 2.76 Å. One N lies on a 4-fold site of P, with 4 In at 2.21 to 2.23 Å. Those two atoms are 4.22 Å apart.", "energy_eV": {"HSE06": 229.498}, "of_which_Kumagai_Oba_correction_eV": 0.076}], "search": {"charges_tried": [-1, 0, 1, 2, 3], "r2SCAN_relaxations_in_the_small_cell": 247, "r2SCAN_relaxations_in_the_main_cell": 15, "HSE06_relaxations": 3}, "host_crystal": {"lattice": "relaxed in r²SCAN", "primitive_cell_Å": ["2.9536 -2.9536 0.0000", "-2.9536 0.0000 -2.9536", "2.9536 2.9536 0.0000"], "atoms_Å": ["In 0.0000 0.0000 0.0000", "P 1.4768 -1.4768 -1.4768"], "static_permittivity_in_r2SCAN_xx_yy_zz": [12.7, 12.7, 12.7], "supercells": {"small": {"atoms": 64, "nearest_image_Å": 11.8}, "main": {"atoms": 216, "nearest_image_Å": 17.7, "matrix": [[-3, -6, -3], [-3, 0, 3], [-3, 0, -3]], "k_point": [0.23, -0.23, -0.25]}, "large": {"atoms": 512, "nearest_image_Å": 23.6}}}, "run_times": ["search of many r²SCAN relaxations, four at a time, in the small cell, 8 runs (64 atoms): 807 to 1,853 s each on 16 vCPUs (AMD EPYC).", "r²SCAN relaxation, in the main cell, 17 runs: 4 to 13 s each on one H100.", "HSE06 band edges, in the primitive cell (2 atoms): 10 s on 32 vCPUs (AMD EPYC).", "r²SCAN band edges, in the primitive cell, 2 runs (2 atoms): 5 to 24 s each on 32 vCPUs (AMD EPYC).", "HSE06 relaxation, in the main cell, 4 runs: 12 to 31 s each on one H100.", "r²SCAN single point, in the main cell on 2×2×2 k-points, 12 runs: 8 to 16 s each on one H100.", "r²SCAN single point, in the main cell, 3 runs: 4 to 6 s each on one H100.", "r²SCAN relaxation, in the large cell, 3 runs: 12 to 29 s each on one H100."]}